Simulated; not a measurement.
{"formula": "CuAu2GeTe4", "space_group": "I-4", "property": "orbital make-up of the electronic states", "method": {"name": "r²SCAN+rVV10, with Löwdin's projections of the states", "program": "our DFT code", "known_error": "In our tests on 61 crystals, our DFT code and VASP agreed within 0.05 eV on a centre and 1 point on a share nine times in ten, but another choice of orbitals often changes a share by 10 to 60% of itself, and typically moves a centre by 0.1 eV, or by 0.3 for an early metal's d and 0.7 for a metal's p."}, "notes": ["Our DFT code projects the states on free atoms' orbitals, made orthogonal by Löwdin's method, and our own script averages over energy, so counts and shares are approximate.", "A shell's centre is the mean energy of the middle 80% of its filled states, over all its element's atoms, and its marks are the means around their 10% and 90% points. Its count includes its share of the bonds, so a formally empty shell has one too.", "Energies are from the Fermi level, and states are counted down to −12 eV, or −17 for Ge 4s, Ge 4p, Te 5s and Te 5p. A shell may have gaps between its marks, so its centre is a mean and needn't be a level. Weight in a distant band can pull a mark far out, and the centre too.", "Densities of states are of both spins, and are converged to about 5%, except beside narrow peaks and in dips. Those at the Fermi level are averaged over about 0.1 eV, so beside a steep edge they take in its tail.", "The rest of the states lies in shells that aren't named, such as most elements' outer s, or in no orbital, as between the atoms. Most metals' empty p shells aren't projected on, so their neighbours' counts and shares take in part of that weight.", "These states are calculated without spin–orbit coupling, which would split Au 5d and Te 5p."], "structure": {"cell": {"a": 6.138, "c": 12.005}, "sites": [["Cu", "2a", 0, 0, 0], ["Au", "2b", 0, 0, 0.5], ["Au", "2c", 0, 0.5, 0.25], ["Ge", "2d", 0, 0.5, 0.75], ["Te", "8g", 0.235, 0.2429, 0.8794]], "relaxed_in": "r²SCAN+rVV10", "starting_structure": "a calculated one from the Alexandria database"}, "values": {"filled_shells": {"Cu 3d": {"electrons_per_atom": 9.8, "centre_eV": -2.67, "lower_mark_eV": -3.8, "upper_mark_eV": -1.5}, "Au 5d": {"electrons_per_atom": 9.7, "centre_eV": -4.15, "lower_mark_eV": -5.3, "upper_mark_eV": -2.0}, "Ge 4s": {"electrons_per_atom": 1.5, "centre_eV": -9.31, "lower_mark_eV": -12.9, "upper_mark_eV": -4.7}, "Ge 4p": {"electrons_per_atom": 2.4, "centre_eV": null, "lower_mark_eV": null, "upper_mark_eV": -1.5}, "Te 5s": {"electrons_per_atom": 1.8, "centre_eV": -11.73, "lower_mark_eV": -12.8, "upper_mark_eV": -6.1}, "Te 5p": {"electrons_per_atom": 4.4, "centre_eV": -3.3, "lower_mark_eV": -5.8, "upper_mark_eV": -0.6}}, "states_at_the_fermi_level_per_eV_per_atom": 0.45, "mean_states_per_eV_per_atom_in_ranges_from_the_fermi_level": {"−1.5 to 0 eV": 0.64, "−0.3 to 0 eV": 0.61, "0 to 0.3 eV": 0.29, "0 to 1.5 eV": 0.25}, "shares_at_the_fermi_level_percent": {"Te 5p": 67, "Au 5d": 16, "Cu 3d": 9, "Ge 4p": 2, "Te 5s": 1, "Ge 4s": 1, "the rest": 5}, "states_at_the_fermi_level_per_eV_per_atom_of_its_element": {"Cu 3d": 0.31, "Au 5d": 0.28, "Ge 4s": 0.019, "Ge 4p": 0.079, "Te 5s": 0.008, "Te 5p": 0.6}}, "ground_state": {"method": "r²SCAN+rVV10", "program": "our DFT code", "energy_above_hull_meV_per_atom": 55, "magnetic_order": "none"}, "notes_on_the_results": {"notes": ["Part of Ge 4p lies far down, among the s bands, which pull its lower mark down to −11.8 eV, and can pull its centre too, which comes out at −4.65 eV, so neither is given as a value.", "Within 1.5 eV of the Fermi level the density of states, per eV and atom and averaged over about 0.1 eV, is highest (0.89) at −1.25 eV. Within 1.5 eV of the Fermi level it is lowest (0.052) at +0.70 eV."]}, "run_times": {"this_property": ["Our DFT code, r²SCAN+rVV10 single point with density of states (8 atoms, 7×7×7 k-mesh, 12×12×12 k-mesh for the density of states): 53 s on 16 vCPUs (AMD EPYC)."]}}